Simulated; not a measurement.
{"formula": "Fr2NaInAs2", "space_group": "Ibam", "property": "relaxed structure and formation energy", "method": {"name": "r²SCAN+rVV10", "program": "dft", "known_error": "On compounds with a large volume per atom in our tests, it missed measured formation enthalpies by 0.06 eV per atom and volumes by 1.7% on average."}, "notes": ["A learned potential took the relaxation's first steps, and DFT finished it. No distortion of lower symmetry was looked for, except any that an order of spins or orbitals brings, so the crystal may be unstable against one.", "The values with spin–orbit coupling rest on a further run, with no atom moved. All the others leave it out.", "The hull is built from a list of measured and predicted phases of these elements, in the same method. Most of those were relaxed by a learned potential and then loosely by DFT, which in a few left the potential's cell as it was.", "Our list of phases has no other structure of this formula, so none was compared.", "Nearly all the compounds of Fr from which the hull is built are copies of like elements' compounds, so a missing competing phase is likelier than usual.", "Francium has no stable isotope, so this crystal is radioactive."], "caution": "Some of these results are doubtful; see the notes after them.", "values": {"formation_energy_eV_per_atom": -0.65, "energy_above_hull_meV_per_atom": 0, "band_gap_eV": 0.94, "gap_is_direct": false, "least_direct_gap_eV": 1.03, "density_g_per_cm3": 6.01, "volume_Å3_per_atom": 33.8, "magnetic_order": "none", "formation_energy_with_spin_orbit_eV_per_atom": -0.656, "band_gap_with_spin_orbit_eV": 0.87, "least_direct_gap_with_spin_orbit_eV": 0.96, "dimensions_of_bonding": 3, "is_polar": false, "nearest_neighbours_Å": {"In–As": 2.73, "Na–As": 3.02, "Fr–As": 3.7}, "neighbours": {"Fr": "5 As at 3.70 to 3.98 Å, 2 Na at 3.79 Å and 2 In at 3.92 Å [1 more As at 4.48 Å]", "Na": "4 As at 3.02 Å, 2 Na at 3.44 Å and 2 In at 3.49 Å [NaAs₄ tetrahedron, angles 98 to 121°]", "In": "4 As at 2.73 Å, 2 In at 3.44 Å and 2 Na at 3.49 Å [InAs₄ tetrahedron, angles 102 to 114°]", "As": "2 In at 2.73 Å (78° apart), 2 Na at 3.02 Å and 5 Fr at 3.70 to 3.98 Å"}, "lowest_mixture_of_other_formulas": [{"formula": "Fr5In3As4", "space_group": "P2_1/c", "share_of_atoms": 0.622, "formation_energy_eV_per_atom": -0.583, "structure_is_by_analogy": true}, {"formula": "Na3As", "space_group": "P6_3/mmc", "share_of_atoms": 0.178, "formation_energy_eV_per_atom": -0.544, "structure_is_from": "the Materials Project"}, {"formula": "Fr5As4", "space_group": "C2/m", "share_of_atoms": 0.133, "formation_energy_eV_per_atom": -0.545, "structure_is_by_analogy": true}, {"formula": "Na3InAs2", "space_group": "P2_1/c", "share_of_atoms": 0.067, "formation_energy_eV_per_atom": -0.589, "structure_is_from": "the Materials Project"}], "energy_above_that_mixture_meV_per_atom": -79}, "structure": {"cell": {"a": 6.975, "b": 16.878, "c": 6.89}, "sites": [["Fr", "8j", 0.2298, 0.1759, 0], ["Na", "4a", 0, 0, 0.25], ["In", "4b", 0.5, 0, 0.25], ["As", "8j", 0.2156, 0.4117, 0]], "relaxed_in": "r²SCAN+rVV10", "before_relaxation": {"source": "a guess, made by putting other elements into another crystal's structure, with its cell estimated from like compounds, by learned potentials and a fit to DFT's volumes", "space_group": "Ibam", "cell": {"a": 7.072, "b": 16.904, "c": 7.002}, "sites": [["Fr", "8j", 0.2354, 0.1745, 0], ["Na", "4a", 0, 0, 0.25], ["In", "4b", 0.5, 0, 0.25], ["As", "8j", 0.2158, 0.4106, 0]]}}, "notes_on_the_results": {"notes": ["Through its 4 As, Na shares edges with 2 Na and 2 In, and corners with 4 In. Through its 4 As, In shares edges with 2 Na and 2 In, and corners with 4 Na. That count leaves out Fr.", "The formation energy is relative to bcc Fr (a calculated form, as the solid has never been made), bcc Na, fcc In and grey As.", "The relaxed crystal is itself among the listed phases, one built by analogy with a form of Cs₂NaInAs₂.", "No moments survive from a start with parallel spins.", "The band gap is indirect, from the zone-boundary point k = (0, 1, 0) to Γ. The least direct gap lies at Γ. Here k is in the reciprocal axes of the conventional cell.", "At its size, the gap in r²SCAN+rVV10 is typically 20 to 40% too narrow, by our tests, and can be under half the real one."]}, "run_times": {"relaxation_and_ground_state": ["The learned potential PET-MAD, first guess at the structure, which DFT may not use (12 atoms): 10 s on 4 vCPUs (AMD EPYC).", "r²SCAN+rVV10 single point, 3 runs (12 atoms): from 41 s (32 k-points) to 1.9 min (24 k-points, spin-polarised) on 4 vCPUs (Intel Xeon), summing to 3.7 min.", "r²SCAN+rVV10 relaxation (12 atoms, 72 k-points, 9 steps): 2.8 min on 16 vCPUs (Intel Xeon).", "r²SCAN+rVV10 single point with band energies (12 atoms, 64 k-points, bands at 59 k-points): 38 s on 16 vCPUs (Intel Xeon).", "r²SCAN+rVV10 single point with band energies (12 atoms, 64 k-points, bands at 8 k-points): 61 s on 4 vCPUs (Intel Xeon).", "r²SCAN+rVV10+SOC single point with band energies (12 atoms, 32 k-points, bands at 10 k-points): 84 s on 16 vCPUs (Intel Xeon).", "Together these used 97 vCPU-minutes."]}}